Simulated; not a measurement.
{"formula": "Ir2Zn3Al8", "space_group": "Cmmm", "property": "relaxed structure and formation energy", "method": {"name": "r²SCAN", "program": "dft", "known_error": "On alloys and other crystals with few anions or none in our tests, it missed measured formation enthalpies by 0.05 eV per atom and volumes by 1.5% on average. Its competing phases and elements may have used any of our builds. Put on one zero, their energies agreed within 0.13 meV per atom in nine of ten, but about one magnetic run in fifty ended in another state."}, "notes": ["A learned potential took the relaxation's first steps, and DFT finished it. No distortion of lower symmetry was looked for, except any that an order of spins or orbitals brings, so the crystal may be unstable against one.", "The values with spin–orbit coupling rest on a further run, with no atom moved. All the others leave it out.", "The hull is built from a list of measured and predicted phases of these elements, in the same method. Most of those were relaxed by a learned potential and then loosely by DFT, which in a few left the potential's cell as it was.", "In our tests the cohesive energies of 22 transition metals missed by 0.4 eV per atom on average, and a compound carries its elements' errors in proportion.", "The states at the Fermi level are averaged over about 0.1 eV.", "A label such as Zn1 counts that element's sites, in the structure's order.", "The formation energy is relative to fcc Ir, hcp Zn and fcc Al.", "Our list of phases has no other structure of this formula, so none was compared."], "structure": {"cell": {"a": 8.295, "b": 12.044, "c": 4.296}, "sites": [["Ir", "4i", 0, 0.221, 0], ["Zn", "2a", 0, 0, 0], ["Zn", "4h", 0.2922, 0, 0.5], ["Al", "4j", 0, 0.1187, 0.5], ["Al", "4j", 0, 0.3385, 0.5], ["Al", "8p", 0.2204, 0.3665, 0]], "relaxed_in": "r²SCAN", "before_relaxation": {"source": "a calculated one from the Alexandria database", "space_group": "Cmmm", "cell": {"a": 8.264, "b": 12.225, "c": 4.358}, "sites": [["Ir", "4i", 0, 0.2169, 0], ["Zn", "2a", 0, 0, 0], ["Zn", "4h", 0.3037, 0, 0.5], ["Al", "4j", 0, 0.1151, 0.5], ["Al", "4j", 0, 0.3318, 0.5], ["Al", "8p", 0.2157, 0.3671, 0]]}}, "values": {"formation_energy_eV_per_atom": -0.4, "energy_above_hull_meV_per_atom": 61, "cohesive_energy_eV_per_atom": 4.05, "band_gap_eV": 0.0, "states_at_fermi_level_per_eV_per_atom": 0.33, "unenhanced_sommerfeld_coefficient_mJ_per_K2_per_mol_of_atoms": 0.77, "density_g_per_cm3": 6.16, "volume_Å3_per_atom": 16.51, "magnetic_order": "none", "formation_energy_with_spin_orbit_eV_per_atom": -0.395, "band_gap_with_spin_orbit_eV": 0.0, "states_at_fermi_level_with_spin_orbit_per_eV_per_atom": 0.33, "dimensions_of_bonding": 3, "is_polar": false, "nearest_neighbours_Å": {"Ir–Al": 2.48, "Zn–Al": 2.58}, "neighbours": {"Ir": "8 Al at 2.48 to 2.57 Å and 1 Zn at 2.66 Å", "Zn1": "8 Al (4 at 2.58 and 4 at 2.82 Å) and 2 Ir at 2.66 Å", "Zn2": "8 Al (2 at 2.60, 4 at 2.69 and 2 at 2.81 Å) [distorted cube]", "Al1": "2 Ir at 2.48 Å, 4 Zn (2 at 2.58 and 2 at 2.81 Å) and 6 Al (1 at 2.65, 1 at 2.86 and 4 at 3.17 Å)", "Al2": "2 Ir at 2.57 Å, 2 Zn at 2.60 Å and 5 Al (1 at 2.65 and 4 at 2.84 Å)", "Al3": "2 Ir at 2.53 and 2.55 Å, 3 Zn (2 at 2.69 and 1 at 2.82 Å) and 6 Al at 2.84 to 3.22 Å"}, "shortest_distances_of_other_pairs_Å": {"Zn–Zn": 3.24}, "lowest_mixture_of_other_formulas": [{"formula": "Ir2Al9", "space_group": "P2_1/c", "share_of_atoms": 0.564, "formation_energy_eV_per_atom": -0.549, "structure_is_from": "the Materials Project"}, {"formula": "Zn", "share_of_atoms": 0.231}, {"formula": "IrAl3", "space_group": "P6_3/mmc", "share_of_atoms": 0.205, "formation_energy_eV_per_atom": -0.742, "structure_is_from": "the Materials Project"}], "energy_above_that_mixture_meV_per_atom": 61}, "notes_on_the_results": {"notes": ["No lower state came from starting with parallel spins."]}, "run_times": {"relaxation_and_ground_state": ["The learned potential PET-MAD, first guess at the structure, which DFT may not use (13 atoms): 8 s on 4 vCPUs (Intel Xeon).", "r²SCAN single point, 4 runs (13 atoms): from 8 s (54 k-points, spin-polarised) to 15 s (144 k-points, spin-polarised, light settings) on 4 vCPUs, summing to 44 s.", "r²SCAN single point (13 atoms, 384 k-points): 12 s on 16 vCPUs (Intel Xeon).", "r²SCAN relaxation, 2 runs (13 atoms): 6 s (180 k-points, 6 steps) and 10 s (384 k-points, 5 steps) on 16 vCPUs.", "r²SCAN single point with band energies (13 atoms, 224 k-points, bands at 168 k-points): 4 s on 16 vCPUs (AMD EPYC).", "r²SCAN single point with density of states (13 atoms, 96 k-points, 768-point k-mesh for the density of states): 7 s on 16 vCPUs (Intel Xeon).", "r²SCAN+SOC single point with density of states (13 atoms, 96 k-points, 768-point k-mesh for the density of states): 24 s on 16 vCPUs (Intel Xeon).", "Together these used 20 vCPU-minutes."]}}